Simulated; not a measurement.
{"formula": "CrCoNi2", "space_group": "Pmmn", "property": "magnetic ground state among collinear orders", "method": {"name": "r²SCAN", "program": "dft", "known_error": "On metals of V to Ni other than oxides and halides in our tests, it told rightly whether a magnet has a net moment or is an antiferromagnet in 82 of 96, made strong magnets' net moments 14% too large on average, and gave moments to 13 of 22 that have no magnetic order. Its competing phases and elements may have used any of our builds. Put on one zero, their energies agreed within 0.13 meV per atom in nine of ten, but about one magnetic run in fifty ended in another state."}, "notes": ["The moments are spins alone, and a site's is that within a sphere whose radius is about 0.4 of its atom's shortest bond.", "r²SCAN puts the magnetic metals Cr, Fe and Co too low in energy beside many of their compounds, so one that has been made can seem unstable, most of all where that element is among its competing phases.", "Plain r²SCAN's moments in the antiferromagnetic metals that we tested were about right where the measured ones are large, but 1 to 2 μB too high where those are about 2 μB or less. Plain r²SCAN also gives moments, small or large, to many metals that have no magnetic order."], "caution": "Some of these results are doubtful; see the notes after them.", "values": {"magnetic_order": "antiferromagnetic", "kind_of_order_is_decided_in_this_method": true, "net_moment_μB_per_formula_unit": 0.0, "site_moments_μB": {"Cr": [2.21, -2.21], "Co": [1.82, -1.82], "Ni": [0.33, -0.33]}, "list_of_orders": [{"order": "the ground state's order (spins opposed in half of the Co–Cr pairs at 2.47 Å, all of the Co–Co pairs at 3.51 Å, none of the Co–Cr pairs at 3.54 Å and none of the Co–Co pairs at 4.28 Å)", "energy_meV_per_magnetic_atom": -91}, {"order": "spins opposed in half of the Co–Cr pairs at 2.47 Å, none of the Co–Co pairs at 3.51 Å, half of the Co–Cr pairs at 3.54 Å and none of the Co–Co pairs at 4.28 Å", "energy_meV_per_magnetic_atom": -64}, {"order": "spins opposed in 3/4 of the Co–Cr pairs at 2.47 Å, half of the Co–Co pairs at 3.51 Å, half of the Co–Cr pairs at 3.54 Å and half of the Co–Co pairs at 4.28 Å", "energy_meV_per_magnetic_atom": -59}, {"order": "spins opposed in all of the Co–Cr pairs at 2.47 Å, none of the Co–Co pairs at 3.51 Å, none of the Co–Cr pairs at 3.54 Å and all of the Co–Co pairs at 4.28 Å", "energy_meV_per_magnetic_atom": -34}, {"order": "Co opposed to Cr (spins opposed in all of the Co–Cr pairs at 2.47 Å, none of the Co–Co pairs at 3.51 Å, all of the Co–Cr pairs at 3.54 Å and none of the Co–Co pairs at 4.28 Å)", "energy_meV_per_magnetic_atom": -21}, {"order": "parallel spins (1.4 μB on Cr)", "energy_meV_per_magnetic_atom": 0}]}, "structure": {"origin_choice": 2, "cell": {"a": 4.055, "b": 4.981, "c": 4.352}, "sites": [["Cr", "2a", 0.25, 0.25, 0.1612], ["Co", "2b", 0.25, 0.75, 0.1695], ["Ni", "4e", 0.25, 0.0033, 0.6599]], "relaxed_in": "r²SCAN", "starting_structure": "a calculated one from the Alexandria database"}, "ground_state": {"method": "r²SCAN", "program": "dft", "energy_above_hull_meV_per_atom": 96}, "notes_on_the_results": {"notes": ["By their coarse meshes of k-points, the list's energies can be several meV off.", "Spins are opposed in half of the Co–Cr pairs at 2.49 Å and in all of the Cr–Cr pairs at 3.50 Å. The spins form (001) layers 1.4 to 2.9 Å apart, two up and two down.", "This is the lowest state found from 28 collinear starts. The list's distances and energies, per Cr or Co atom, are from rougher runs with fewer k-points, on the structure relaxed from parallel spins. With the two compared states relaxed and with the full k-points, this state lies 98 meV per Cr or Co atom below parallel spins. The list leaves out further states, from −42 up."]}}